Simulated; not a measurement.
{"formula": "Cd2ZnO3", "space_group": "Imm2", "property": "electric field gradients and quadrupole couplings", "method": {"name": "r²SCAN", "program": "dft", "known_error": "In our tests on 74 crystals, 83 quadrupole couplings of various elements lay typically 10% from the measured ones, and within 25% four times in five, though small ones can be far off."}, "notes": ["The gradients are for atoms at rest. Vzz is the tensor's principal value of largest size. A coupling is the size of eQVzz/h, for the isotope's tabulated quadrupole moment Q (Stone, IAEA, INDC(NDS)-0833, 2021). A site's number counts its element's sites in the structure's order.", "The remaining notes are on the crystal's structure and ground state.", "The gap of an oxide of Zn, Cd, In or tetravalent Sn in r²SCAN is often half the real one."], "caution": "Some of these results are doubtful; see the notes after them.", "structure": {"cell": {"a": 3.421, "b": 10.412, "c": 4.925}, "sites": [["Cd", "4d", 0, 0.3368, 0], ["Zn", "2a", 0, 0, 0.0044], ["O", "2b", 0, 0.5, 0.7156], ["O", "4d", 0, 0.1548, 0.7772]], "relaxed_in": "r²SCAN", "starting_structure": "a calculated one from the Alexandria database"}, "values": {"sites": {"Cd": {"Vzz_1e21_V_per_m2": -2.17, "asymmetry": 0.86}, "Zn": {"Vzz_1e21_V_per_m2": 1.79, "asymmetry": 0.58, "Vzz_axis": "along c", "isotope": "67Zn", "quadrupole_coupling_size_MHz": 5.27, "highest_NQR_line_MHz": 1.5}, "O1": {"Vzz_1e21_V_per_m2": 1.36, "asymmetry": 0.25, "isotope": "17O", "quadrupole_coupling_size_MHz": 0.841, "highest_NQR_line_MHz": 0.249}, "O2": {"Vzz_1e21_V_per_m2": -1.4, "asymmetry": 0.28, "isotope": "17O", "quadrupole_coupling_size_MHz": 0.867, "highest_NQR_line_MHz": 0.256}}}, "ground_state": {"method": "r²SCAN", "program": "dft", "energy_above_hull_meV_per_atom": 77, "magnetic_order": "none"}, "notes_on_the_results": {"notes": ["Where the asymmetry is near 1, Vzz's sign and axis say little."]}, "run_times": {"this_property": ["r²SCAN single point with electric field gradients (6 atoms, 480 k-points): 6 s on 4 vCPUs (AMD EPYC)."]}}